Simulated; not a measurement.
{"formula": "Cs2MnGeBr6", "space_group": "Fm-3m", "property": "refractive index and optical absorption", "method": {"name": "r²SCAN+U+rVV10 by independent particles, moved to HSE06's gap, without excitons, local fields, phonons or spin–orbit coupling", "program": "dft", "known_error": "We have no test on magnets, and in our tests on 54 other crystals with direct gaps over 1.2 eV, it missed the refractive index measured below the gap by 3% on average."}, "notes": ["In a magnet one shift for all transitions is crude, and those within an ion's own shell, which colour many such crystals, are missing. Its magnetic order, with its orbitals, has less symmetry than the given structure, and so adds to any difference between polarisations. Domains, or warmth, would average that part out.", "The onsets share the error of HSE06's gap. We have no test on such magnets, and in our tests on 44 magnetic insulators of 3d metals HSE06 missed the measured gap by 0.7 eV on average.", "The remaining notes are on the crystal's structure and ground state.", "In our tests on five chlorides and bromides, the gap in r²SCAN with a U was up to 1.5 eV too narrow.", "r²SCAN+U+rVV10 can choose the wrong magnetic order, or give one to a crystal that really has none."], "caution": "Some of these results are doubtful; see the notes after them.", "structure": {"cell": {"a": 10.88}, "sites": [["Cs", "8c", 0.25, 0.25, 0.25], ["Mn", "4a", 0, 0, 0], ["Ge", "4b", 0.5, 0.5, 0.5], ["Br", "24e", 0.2458, 0, 0]], "relaxed_in": "r²SCAN+U+rVV10 (U = 1.7 eV on Mn)", "starting_structure": "a calculated one from the Alexandria database"}, "values": {"refractive_index_at_long_wavelengths": 2.09, "electronic_permittivity": 4.37, "refractive_index_at_589_nm": 2.21, "abbe_number": 11, "onset_of_direct_absorption_at_1_per_μm_eV": 3.11, "onset_above_band_gap_eV": 0.33, "onset_of_direct_absorption_at_10_per_μm_eV": 3.46, "direct_absorption_at_589_nm_per_μm": 0, "efficiency_of_an_ideal_solar_cell_0.5_μm_thick_by_direct_absorption_percent": 3.7}, "ground_state": {"method": "r²SCAN+U+rVV10", "program": "dft", "energy_above_hull_meV_per_atom": 26, "magnetic_order": "antiferromagnetic"}, "notes_on_the_results": {"notes": ["Every transition is moved up by 0.47 eV, which makes the least direct gap 2.86 eV, as in HSE06. The band gap in HSE06 is 2.78 eV, and without phonons nothing is absorbed between the two.", "The transition across r²SCAN+U+rVV10's least direct gap is forbidden or nearly so: its Kane energy 2|p|²/m is under 0.01 eV. The first transition at that point whose mean Kane energy is 1 eV or more lies 0.67 eV higher.", "The polarisations' onsets lie close together: their spread, from where one reaches 1 per μm to where all do, is 0.06 eV.", "Up to 10 eV, the mean ε₂, smoothed by 0.1 eV, has 5 peaks, of which the lowest in energy and the most prominent are 5.0 at 3.9 eV, 5.5 at 4.6 eV, 2.6 at 6.9 eV and 4.9 at 8.3 eV.", "Sunlight (AM1.5G) offers 3.3 mA/cm² above the band gap of 2.78 eV, of which a film 500 nm thick on a mirror, with no reflection at its front, absorbs 1.6 by direct transitions. With only the radiative loss of a perfect absorber with that gap, a film's efficiency would be 3.7%.", "The order of its spins splits polarisations that the given structure makes alike, so the spread of the onsets is unsure, and the birefringence may owe something to that order."]}, "run_times": {"this_property": ["HSE06 single point with band energies (20 atoms, 16 k-points, bands at 2 k-points, spin-polarised): 37 s on 16 vCPUs (Intel Xeon).", "PBEsol+U single point (20 atoms, 4 k-points, spin-polarised): 8 s on 4 vCPUs (Intel Xeon).", "HSE06 single point (20 atoms, 16 k-points, spin-polarised): 19 s on 16 vCPUs (Intel Xeon).", "r²SCAN+U+rVV10 single point with independent-particle optics (20 atoms, 64 k-points, 210 bands, k·p interpolation between the k-points, spin-polarised): 62 s on 16 vCPUs (Intel Xeon).", "r²SCAN+U+rVV10 single point with independent-particle optics (20 atoms, 64 k-points, 1 k-point for the optics, 49 empty bands, spin-polarised): 39 s on 16 vCPUs (Intel Xeon).", "Together these used 42 vCPU-minutes."]}}